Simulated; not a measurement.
{"formula": "Rb3FeS3", "space_group": "P2_1/c", "property": "dielectric response", "method": {"name": "r²SCAN+rVV10 finite displacements for the vibrations and the Born charges, by forces and Berry phases, and HSE06 perturbation theory for the electronic permittivity, at 0 K, in its magnetic order", "program": "dft", "known_error": "In our tests of this method on magnetic insulators in which HSE06 gave a value, most of them with a U, the electronic permittivity was typically 5% from the measured one (12 crystals, whose mean errors reached 10%), and the static one typically 7% (15, many measured at room temperature, whose mean errors reached 21%)."}, "notes": ["Perturbation theory here doesn't take r²SCAN with spin, so the electronic permittivity is HSE06's, on the same structure.", "The indices and the reflectance, at normal incidence, hold well below the gap and above the vibrations, and the polarisability is by Clausius and Mossotti's relation. A single permittivity is a mean over directions, and the single index and the reflectance follow from the mean electronic permittivity. The principal indices are listed lowest first, and the birefringence is their spread.", "Tensors have x along a and y in the plane of a and b, and a Born tensor is that of the atom at its site's listed position, with a row for each direction of the field. An element's sites are numbered in the structure's order.", "The listed frequencies are harmonic, at Γ and transverse, with each degenerate set given once. Stability away from Γ wasn't calculated.", "The remaining notes are on the crystal's structure and ground state.", "Without a U, the gap in r²SCAN+rVV10 of a compound with moments on an open d shell can be several times too narrow.", "r²SCAN+rVV10 can choose the wrong magnetic order, or give one to a crystal that really has none."], "values": {"static_permittivity": 9.22, "electronic_permittivity": 3.69, "ionic_permittivity": 5.53, "refractive_index": 1.92, "principal_refractive_indices": [1.872, 1.899, 1.993], "birefringence": 0.121, "reflectance_below_the_gap": 0.1, "electronic_polarisability_Å3_per_formula_unit": 23.4, "static_permittivity_tensor": [[8.18, 0, -0.74], [0, 12.3, 0], [-0.74, 0, 7.14]], "electronic_permittivity_tensor": [[3.77, 0, -0.18], [0, 3.5, 0], [-0.18, 0, 3.81]], "born_charges_e": [{"site": "Rb1", "mean": 1.12, "tensor": [[1.3, -0.07, 0.14], [-0.17, 1.07, 0.08], [-0.03, 0.11, 0.97]]}, {"site": "Rb2", "mean": 1.21, "tensor": [[1.21, 0.04, -0.04], [0.1, 1.0, 0.01], [0.06, 0.26, 1.43]]}, {"site": "Rb3", "mean": 1.25, "tensor": [[1.08, 0.18, -0.07], [0.27, 1.42, -0.04], [-0.03, -0.13, 1.24]]}, {"site": "Fe", "mean": 1.7, "tensor": [[1.85, -0.13, -0.3], [-0.17, 1.42, -0.59], [-0.32, -0.47, 1.83]]}, {"site": "S1", "mean": -1.9, "tensor": [[-1.78, 0.38, -0.43], [0.59, -1.94, 0.62], [-0.56, 0.6, -1.99]]}, {"site": "S2", "mean": -1.46, "tensor": [[-0.88, 0.35, 0.1], [0.37, -1.7, 0.15], [0.05, 0.3, -1.81]]}, {"site": "S3", "mean": -1.91, "tensor": [[-2.78, -0.1, 0.61], [0.08, -1.28, -0.07], [0.83, 0.13, -1.68]]}], "infrared_active_frequencies_cm-1": [26, 30, 37, 52, 53, 60, 63, 66, 69, 73, 77, 79, 81, 86, 97, 100, 100, 112, 115, 118, 119, 129, 131, 147, 148, 156, 158, 184, 185, 203, 206, 299, 301, 322, 326, 336, 342, 342, 354], "permittivity_that_each_adds": [1.51, 0.41, 0.42, 0.01, 0.03, 0.13, 0.04, 0.14, 0.01, 0.01, 0.0, 0.05, 0.02, 0.15, 0.01, 0.01, 0.34, 0.38, 0.39, 0.2, 0.17, 0.01, 0.01, 0.03, 0.12, 0.02, 0.11, 0.01, 0.03, 0.1, 0.01, 0.04, 0.0, 0.2, 0.06, 0.06, 0.04, 0.23, 0.02], "other_optical_frequencies_cm-1": [39, 39, 41, 42, 54, 60, 63, 66, 68, 68, 70, 74, 84, 86, 88, 88, 91, 99, 108, 111, 113, 115, 124, 126, 147, 148, 165, 168, 174, 175, 178, 182, 201, 204, 284, 285, 331, 333, 337, 344, 355, 361], "highest_polar_longitudinal_frequency_cm-1": 377}, "structure": {"cell": {"a": 7.924, "b": 12.754, "c": 10.262, "beta": 127.07}, "sites": [["Rb", "4e", 0.1121, 0.1349, 0.4853], ["Rb", "4e", 0.1441, 0.0758, 0.8886], ["Rb", "4e", 0.3725, 0.6874, 0.578], ["Fe", "4e", 0.4379, 0.0557, 0.3491], ["S", "4e", 0.1509, 0.1602, 0.196], ["S", "4e", 0.3603, 0.6096, 0.883], ["S", "4e", 0.3815, 0.5531, 0.2553]], "relaxed_in": "r²SCAN+rVV10", "starting_structure": "a calculated one from the Materials Project"}, "ground_state": {"method": "r²SCAN+rVV10", "program": "dft", "energy_above_hull_meV_per_atom": 0, "magnetic_order": "antiferromagnetic"}, "notes_on_the_results": {"notes": ["Of the 5.53 that the ions add to the mean permittivity, 1.51 comes from the vibration at 26 cm⁻¹ (kinetic energy 69% Rb, 19% S and 11% Fe). The polar vibrations' mean frequency, weighted by what each adds and taken over inverse squares, is 41 cm⁻¹.", "The lowest optical vibration's kinetic energy is 69% Rb, 19% S and 11% Fe, and the highest one's 63% S and 37% Fe.", "The structure's symmetry forbids piezoelectricity.", "For comparison, the crystal was relaxed again and calculated wholly in PBEsol, with a U of 3.5 eV on Fe, without dispersion forces. Its volume there is 1.0% larger. Its gap on the k-mesh is then 1.63 eV. That gives a mean electronic permittivity of 4.23 and no firm static one, with the lowest vibration at 23 cm⁻¹. That relaxation, and any run in PBEsol with phonons or Berry phases, count in this record's times, but not in its values."]}, "run_times": {"this_property": ["r²SCAN+rVV10 finite-difference Γ-point phonons with their ground state (56 atoms, 12 k-points, spin-polarised): 25 min on 16 vCPUs (AMD EPYC).", "r²SCAN+rVV10 single point with Berry-phase polarisation, 43 runs (56 atoms, 3×3×3 k-mesh, spin-polarised): 28 s to 2.7 min each on 16 vCPUs, summing to 83 min.", "HSE06 single point (56 atoms, 4 k-points, spin-polarised): 2.0 min on 16 vCPUs (AMD EPYC).", "HSE06 DFPT permittivity and Born charges with their ground state (56 atoms, 4 k-points, further k-points of its own for the field's response, spin-polarised): 24 min on 32 vCPUs (AMD EPYC).", "PBEsol+U single point, 2 runs (56 atoms, spin-polarised): 15 s (8 k-points) and 37 s (36 k-points) on 16 vCPUs (AMD EPYC).", "PBEsol+U relaxation (56 atoms, 8 k-points, spin-polarised, 6 steps): 31 s on 16 vCPUs (AMD EPYC).", "PBEsol+U single point with band energies, 3 runs (56 atoms, 36 k-points, spin-polarised): from 54 s (bands at 12 k-points) to 2.1 min (bands at 45 k-points) on 16 vCPUs (AMD EPYC), summing to 4.1 min.", "PBEsol+U DFPT Γ-point phonons, permittivity and Born charges with their ground state (56 atoms, 12 k-points, further k-points of its own for the field's response, spin-polarised): 20 min on 16 vCPUs (AMD EPYC).", "Together these used 49 vCPU-hours."]}}